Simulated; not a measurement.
{"conductor": "CuAl2 (θ phase)", "grain_boundary": "asymmetric 31° boundary (-5 -3 4)/(-3 2 1)", "guest": "C", "series": ["One C atom in each repeat of the asymmetric 31° boundary (-5 -3 4)/(-3 2 1) of CuAl2 (θ phase)"], "method_of_the_energies": "Plane-wave PAW DFT in our DFT code, at 0 K, without vibrations or spin–orbit coupling. The periodic cell has 236 atoms, and two boundaries about 15 Å apart, which an inversion makes alike. r²SCAN relaxed its atoms (to 0.015 eV/Å, on a coarser mesh, and without the program's test for saddles) and its third vector. The energies are single points on a mesh of 18 k-points in the whole zone, in a single layer along the normal, with a Gaussian smearing of 0.15 eV extrapolated to none, and with the search for lower electronic states on. Those in PBEsol and RPBE are on r²SCAN's structures, scaled evenly to each method's own bulk volume. The plane waves fade out smoothly around 540 eV in r²SCAN, 510 eV in PBEsol and 510 eV in RPBE. The segregation energy is the cost of moving the guest to the boundary from the perfect crystal, so a negative one favours the boundary. In the perfect crystal the guest is taken as an added atom, and has the lowest of 3 forms that r²SCAN relaxed, in holes that a learned potential proposed. That cell is fixed, and has 144 sites and 66 k-points. Any of the host's formula units that are gained or lost count at the bulk's energy. The clean boundary has the same cutoffs and k-points.", "method_of_the_resistance": "Landauer transmission at zero bias between two semi-infinite perfect crystals, from plane-wave PAW DFT in our DFT code, in r²SCAN, PBEsol and LAK (the meta-GGA of Lebeda, Aschebrock and Kümmel), all on one structure. The junction's potential comes from a slab of 346 atoms, with about 15 Å or more of each crystal, k-points that span 38 Å or more, a Gaussian smearing of 0.1 eV and no search for lower electronic states. Each crystal's potential comes from a bulk run of its own. The plane waves fade out smoothly around 540 eV in r²SCAN, 510 eV in PBEsol and 570 eV in LAK. The conductance per area, G, is averaged over the electrons' energies at 300 K, with the atoms at rest, and is summed over 42 inequivalent k-points in r²SCAN, on a fixed mesh of 10×8. With G₁ and G₂ the perfect crystals' ballistic conductances, the specific resistance is 1/G − (1/G₁ + 1/G₂)/2, a formula that takes the arriving electrons' directions to be randomised. 1 fΩ m² is 10⁻¹⁵ Ω m². The junction is one boundary of the periodic cell, cut midway to the next on each side, and not relaxed again. The program's second, refined self-consistent run was left out.", "structure_found_by": "The clean boundary is the lowest that r²SCAN relaxed after a search on learned potentials. The learned potential PET-MAD relaxed one C atom in each of 199 of the boundary's holes, which gave 95 unlike sites that lie within 4 Å of its plane and beside a disturbed atom. This series takes that potential's three lowest, and others spread evenly over its ranks. This one was number 13 from the lowest, and r²SCAN relaxed it, with no annealing. The guests repeat with the cell.", "tests": "For three lone O and C atoms at such boundaries in Ru and Cu, finer meshes at the boundary changed the segregation energy by at most 0.025 eV (2.5%). A finer sum over k-points, with 15 Å of each crystal in place of 11, changed the added resistance by at most 3% of itself. Thicker grains weren't tested with a guest. Without one, grains about 1.7 times as thick changed the resistance by 7% in MoSi2, by 4% in Cu and by under 2% in seven other conductors. On 15 ordered grain boundaries in 11 conductors, 25 Å of each crystal in the slab changed the resistance by at most 0.5%. As a second code, SIESTA with TBtrans repeated 21 of our smaller general boundaries and faults in PBEsol, on the same structures and by the same formula. Of those, 9 had guests, and all were drawn at random. Our DFT code's whole resistance differed from SIESTA's by a median 0.9%, and by at most 19%.", "lab_check": "We found no usable measurement of what a known amount of an impurity adds to a boundary's resistance. On elemental metals' clean boundaries this method missed its lab check, as in earlier studies, since real polycrystals resisted up to several times as much. These energies haven't been compared with measurements.", "geometry": {"chosen": "At random, from the boundaries with unlike planes on the two sides that fit a small periodic cell, are turned by over 15° and lie over 10° from a symmetric one. It stands for a general boundary, but isn't a draw from a real film's.", "lower grain": {"plane": "(-5 -3 4)", "along_x": "[1 -3 -1]"}, "upper grain": {"plane": "(-3 2 1)", "along_x": "[-1 -1 -1]"}, "disorientation_deg": 31, "that_smallest_equivalent_rotation's_axis_from_the_boundary's_normal_deg": 90, "largest_strain_of_either_grain_in_the_plane_percent": 0.4, "r²SCAN_lattice_constants_A": [6.001, 6.001, 4.8]}, "guests_per_nm2": 0.91, "segregation_energy_eV": {"r²SCAN": 0.04, "PBEsol": -0.08, "RPBE": 0.07}, "resistance": {"r²SCAN": {"specific_resistance_fOhm_m2": 1.07, "conductance_per_fOhm_m2": 0.4713, "perfect_crystal's_ballistic_conductance_per_fOhm_m2": {"lower grain": 0.962, "upper grain": 0.933}, "percent_of_channels_reflected": {"lower grain": 51.0, "upper grain": 49.5}, "percent_that_must_reflect_for_want_of_a_channel_at_the_same_wavevector_of_this_cell": {"lower grain": 7.0, "upper grain": 4.0}, "change_in_the_resistance_on_every_other_k_point_percent": 0.4}, "PBEsol": {"specific_resistance_fOhm_m2": 1.0, "conductance_per_fOhm_m2": 0.4943, "perfect_crystal's_ballistic_conductance_per_fOhm_m2": {"lower grain": 0.995, "upper grain": 0.964}, "percent_of_channels_reflected": {"lower grain": 50.3, "upper grain": 48.7}, "percent_that_must_reflect_for_want_of_a_channel_at_the_same_wavevector_of_this_cell": {"lower grain": 6.0, "upper grain": 3.0}, "change_in_the_resistance_on_every_other_k_point_percent": 1.4}, "LAK": {"specific_resistance_fOhm_m2": 1.1, "conductance_per_fOhm_m2": 0.4592, "perfect_crystal's_ballistic_conductance_per_fOhm_m2": {"lower grain": 0.944, "upper grain": 0.915}, "percent_of_channels_reflected": {"lower grain": 51.3, "upper grain": 49.8}, "percent_that_must_reflect_for_want_of_a_channel_at_the_same_wavevector_of_this_cell": {"lower grain": 7.0, "upper grain": 4.0}, "change_in_the_resistance_on_every_other_k_point_percent": 0.1}}, "its_range_across_methods_as_percent_of_their_mean": 9.4, "resistivity_that_one_such_boundary_across_a_line_every_10_nm_would_add_uOhm_cm": {"r²SCAN": 10.7, "PBEsol": 10.0, "LAK": 11.0}, "the_clean_boundary": {"r²SCAN_energy_J_m2": 0.49, "specific_resistance_fOhm_m2": {"r²SCAN": 0.999, "PBEsol": 0.932, "LAK": 1.03}}, "added_resistance": {"fOhm_m2": {"r²SCAN": 0.067, "PBEsol": 0.07, "LAK": 0.067}, "as_percent_of_the_clean": {"r²SCAN": 6.7, "PBEsol": 7.6, "LAK": 6.5}, "agreement": "Every method has the resistance rise.", "fOhm_m2_on_every_other_k_point": {"r²SCAN": 0.065, "PBEsol": 0.068, "LAK": 0.063}}, "the_boundary": {"about": "In r²SCAN, against the perfect crystal with as many atoms. An atom is disturbed if its dozen or so nearest neighbours lie, as a root mean square, over 0.24 Å from their places on either side, where one of the wrong element counts as missing. Those counts, the distances and the holes are of the host's atoms alone. A guest's neighbours reach to 1.25 times its shortest bond to another element, allowing for the atoms' sizes.", "guests": [{"height_over_the_boundary's_plane_A": -1.3, "neighbours_A": [["Al", 2.0], ["Al", 2.07], ["Al", 2.11], ["Al", 2.14], ["Al", 2.16], ["Al", 2.24]], "Voronoi_volume_A3": 9.4}], "the_guest_in_the_bulk": {"sort": "an added atom", "neighbours_A": [["Al", 1.96], ["Al", 1.96], ["Al", 1.96], ["Al", 1.96]], "Voronoi_volume_A3": 10.9}, "farthest_that_a_host_atom_moved_A": 0.22, "with_the_guests": {"repeat's_area_A2": 110.3, "excess_volume_A3_per_A2": 0.07, "disturbed_atoms_per_nm2": 42.6, "thickness_of_their_layer_A": 7.5, "change_in_pairs_within_2.96_A_per_nm2": {"Al–Al": 17.2, "Al–Cu": -2.7, "Cu–Cu": -0.9}, "shortest_distances_A": {"Al–Al": {"here": 2.62, "in_the_bulk": 2.7}, "Al–Cu": {"here": 2.33, "in_the_bulk": 2.56}, "Cu–Cu": {"here": 2.35, "in_the_bulk": 2.4}}, "roomiest_hole's_distance_to_its_atoms_A": {"here": 2.14, "in_the_bulk": 1.85}}, "clean": {"repeat's_area_A2": 110.3, "excess_volume_A3_per_A2": 0.05, "disturbed_atoms_per_nm2": 42.6, "thickness_of_their_layer_A": 7.5, "change_in_pairs_within_2.96_A_per_nm2": {"Al–Al": 19.9, "Al–Cu": -2.7, "Cu–Cu": -0.9}, "shortest_distances_A": {"Al–Al": {"here": 2.62, "in_the_bulk": 2.7}, "Al–Cu": {"here": 2.34, "in_the_bulk": 2.56}, "Cu–Cu": {"here": 2.35, "in_the_bulk": 2.4}}, "roomiest_hole's_distance_to_its_atoms_A": {"here": 2.13, "in_the_bulk": 1.85}}}, "structure": {"repeat_in_the_plane_A": [[9.7691, 0.0, 0.0], [3.799, 11.289, 0.0]], "lower_crystal": {"fills_the_heights_below_A": 0.0, "vectors_A": [[-9.7691, 0.0, 0.0], [-3.799, -11.289, 0.0], [3.1029, 3.6834, 0.7826]], "atoms_A": [["Cu", 4.945, 4.665, 0.39], ["Cu", 4.364, 6.385, 1.958], ["Al", 1.897, 4.62, -2.565], ["Al", 6.161, 6.907, 0.218], ["Al", 4.988, 5.257, -2.099], ["Al", 3.07, 6.271, -0.249]]}, "atoms_between_A": [["Al", 6.164, 6.91, 0.209], ["Al", 10.505, 5.033, 0.248], ["Cu", 4.949, 4.637, 0.384], ["Cu", 11.723, 10.299, 0.398], ["Al", 6.157, 9.983, 0.538], ["Al", 10.503, 8.075, 0.583], ["Al", 9.261, 10.611, 1.021], ["Al", 3.812, 8.694, 1.042], ["Cu", 1.253, 2.71, 1.164], ["Cu", 8.035, 8.401, 1.174], ["Al", 5.487, 2.308, 1.302], ["Al", 9.818, 0.46, 1.339], ["Al", 8.585, 2.965, 1.771], ["Al", 3.112, 1.112, 1.826], ["Cu", 4.379, 6.387, 1.934], ["Cu", 7.367, 0.719, 1.975], ["Al", 8.576, 6.064, 2.045], ["Al", 3.134, 4.152, 2.104], ["Al", 6.276, 4.739, 2.537], ["Al", 11.676, 6.663, 2.559], ["Cu", 10.46, 4.441, 2.747], ["Cu", 7.431, 10.125, 2.767], ["Al", 6.196, 7.909, 2.845], ["Al", 11.681, 9.727, 2.913], ["Al", 9.313, 8.528, 3.362], ["Al", 4.98, 10.393, 3.408], ["Cu", 6.791, 2.425, 3.51], ["Cu", 3.756, 8.105, 3.548], ["Al", 1.202, 2.145, 3.681], ["Al", 5.568, 0.198, 3.765], ["Al", 4.303, 2.701, 3.999], ["Al", 8.688, 0.848, 4.2], ["Cu", 9.787, 6.192, 4.222], ["Al", 4.326, 5.704, 4.33], ["Cu", 3.034, 0.564, 4.368], ["Al", 8.712, 3.802, 4.447], ["Al", 7.379, 6.448, 4.718], ["Al", 1.913, 4.603, 5.018], ["Cu", 6.299, 4.17, 5.027], ["Cu", 12.994, 9.891, 5.147], ["Al", 11.631, 7.673, 5.154], ["Al", 7.392, 9.573, 5.27], ["Al", 5.115, 8.23, 5.665], ["Cu", 9.17, 7.985, 5.807], ["Al", 10.558, 10.147, 5.879], ["Cu", 2.351, 2.317, 5.983], ["Al", 6.742, 1.834, 5.994], ["Al", 5.152, 11.269, 6.312], ["Al", 4.314, 3.737, 6.404], ["Cu", 5.684, 5.943, 6.448], ["Al", 4.309, 0.626, 6.501], ["C", 11.216, 5.999, 6.577], ["Al", 9.218, 5.464, 6.637], ["Al", 9.763, 2.545, 6.708], ["Cu", 8.652, 0.302, 6.927], ["Al", 3.371, 6.242, 7.054], ["Al", 7.429, 7.531, 7.462], ["Al", 3.279, 9.161, 7.516], ["Cu", 8.721, 9.714, 7.553], ["Al", 10.744, 7.663, 7.791], ["Al", 6.658, 4.328, 8.0], ["Al", 1.678, 4.442, 8.049], ["Cu", 5.363, 2.183, 8.053], ["Cu", 5.102, 7.539, 8.166], ["Al", 6.328, 9.949, 8.486], ["Al", 2.776, 1.951, 8.486], ["Cu", 9.068, 4.089, 8.645], ["Al", 7.794, 1.934, 8.655], ["Al", 11.006, 10.391, 8.703], ["Cu", 4.124, 4.287, 8.732], ["Al", 0.368, 0.199, 9.158], ["Al", 4.81, 0.173, 9.395], ["Cu", 7.844, 6.067, 9.46], ["Cu", 2.922, 6.219, 9.552], ["Al", 8.93, 8.387, 9.73], ["Al", 4.042, 8.394, 10.053], ["Cu", 11.372, 8.178, 10.19], ["Cu", 6.545, 8.044, 10.202], ["Al", 10.24, 5.825, 10.209], ["Al", 5.381, 5.814, 10.282], ["Al", 10.246, 2.758, 10.344], ["Al", 5.353, 2.838, 10.44], ["Al", 7.754, 4.012, 10.88], ["Al", 2.792, 4.086, 10.902], ["Cu", 5.4, 10.097, 11.012], ["Cu", 10.196, 10.11, 11.05], ["Al", 2.747, 1.035, 11.08], ["Al", 7.642, 1.021, 11.145], ["Cu", 0.325, 0.699, 11.76], ["Al", 7.748, 9.764, 11.791], ["Cu", 5.185, 0.713, 11.849], ["Al", 12.583, 9.855, 11.862], ["Al", 7.803, 6.663, 11.95], ["Al", 2.899, 6.725, 12.016], ["Al", 10.144, 7.972, 12.475], ["Al", 5.326, 7.951, 12.492], ["Cu", 4.015, 2.653, 12.601], ["Cu", 8.946, 2.634, 12.628], ["Al", 10.189, 4.852, 12.702], ["Al", 5.295, 4.843, 12.753], ["Al", 1.586, 2.355, 13.318], ["Al", 6.478, 2.356, 13.331], ["Cu", 7.744, 4.574, 13.383], ["Cu", 2.846, 4.586, 13.421], ["Al", 5.396, 10.597, 13.521], ["Al", 10.264, 10.602, 13.567], ["Al", 8.846, 0.536, 14.037], ["Al", 3.94, 0.542, 14.052], ["Cu", 11.416, 6.534, 14.177], ["Cu", 6.554, 6.514, 14.192], ["Al", 7.796, 8.737, 14.265], ["Al", 12.669, 8.749, 14.278], ["Al", 8.985, 6.235, 14.878], ["Al", 4.101, 6.244, 14.89], ["Cu", 5.353, 8.476, 14.949], ["Cu", 10.22, 8.469, 14.969], ["Al", 8.996, 3.174, 15.105], ["Al", 4.096, 3.184, 15.115]], "upper_crystal": {"fills_the_heights_above_A": 15.358, "vectors_A": [[-4.8846, 0.0, 0.0], [1.0856, -11.289, 0.0], [-2.3837, 3.8727, 1.57]], "atoms_A": [["Cu", 6.527, 6.534, 14.182], ["Cu", 5.338, 8.473, 14.965], ["Al", 4.105, 3.181, 15.109], ["Al", 5.26, 7.954, 12.468], ["Al", 5.278, 4.888, 12.683], ["Al", 4.087, 6.247, 14.893]]}}, "run_times": ["relaxations of the guest in the boundary's holes, on the learned potential PET-MAD (236 atoms): 800 s on 32 vCPUs (AMD EPYC).", "r²SCAN relaxation of the boundary with its guest, in our DFT code (236 atoms): 377 s on 16 vCPUs (Intel Xeon).", "r²SCAN single points of the grains' perfect crystals, in our DFT code (6 atoms): 6 s on one H200.", "r²SCAN relaxation of the clean boundary, in our DFT code (234 atoms): 15 s on one H200.", "relaxations of the guest in the perfect crystal's holes, on the learned potential PET-MAD (145 atoms): 121 s on 32 vCPUs (AMD EPYC).", "r²SCAN relaxation of the guest in the perfect crystal, in our DFT code, 3 runs (145 atoms): 13 to 15 s each on one H200.", "r²SCAN single point of the perfect supercell, in our DFT code, 2 runs (144 atoms): 9 to 60 s each on one H200.", "r²SCAN single point of the guest in the perfect crystal, in our DFT code (145 atoms): 52 s on one H200.", "PBEsol relaxation of the bulk, in our DFT code (6 atoms): 36 s on 16 vCPUs (AMD EPYC).", "PBEsol single point of the guest in the perfect crystal, in our DFT code (145 atoms): 30 s on one H200.", "PBEsol single point of the perfect supercell, in our DFT code (144 atoms): 23 s on one H200.", "RPBE relaxation of the bulk, in our DFT code (6 atoms): 35 s on 16 vCPUs (AMD EPYC).", "RPBE single point of the guest in the perfect crystal, in our DFT code (145 atoms): 40 s on one H200.", "RPBE single point of the perfect supercell, in our DFT code (144 atoms): 26 s on one H200.", "r²SCAN single point of the bicrystal with its guests, in our DFT code (236 atoms): 1,423 s on 32 vCPUs (AMD EPYC 9755).", "r²SCAN single points of the grains' perfect crystals, in our DFT code (6 atoms): 16 s on one H100.", "PBEsol single point of the bicrystal with its guests, in our DFT code (236 atoms): 276 s on 32 vCPUs (AMD EPYC).", "PBEsol single points of the grains' perfect crystals, in our DFT code (6 atoms): 13 s on one H100.", "RPBE single point of the bicrystal with its guests, in our DFT code (236 atoms): 879 s on 32 vCPUs (AMD EPYC 9755).", "RPBE single points of the grains' perfect crystals, in our DFT code (6 atoms): 15 s on one H100.", "r²SCAN single point of the bicrystal, in our DFT code (234 atoms): 45 s on one H100.", "PBEsol single point of the bicrystal, in our DFT code (234 atoms): 30 s on one H100.", "RPBE single point of the bicrystal, in our DFT code (234 atoms): 33 s on one H100.", "r²SCAN transmission in our DFT code, 2 runs (345 to 346 atoms): 146 to 157 s each on one H100.", "PBEsol transmission in our DFT code, 2 runs (345 to 346 atoms): 131 to 134 s each on one H100.", "LAK transmission in our DFT code, 2 runs (345 to 346 atoms): 161 to 198 s each on one H100.", "r²SCAN relaxation of the boundary with its guests taken out again, in our DFT code (234 atoms): 252 s on 16 vCPUs (Intel Xeon 6975P-C)."]}